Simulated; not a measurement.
{"formula": "V3Ga2N", "space_group": "P4_132", "property": "electron–phonon coupling and superconductivity", "method": {"name": "An attempt at harmonic phonons and their coupling to the electrons by linear response in r²SCAN, without spin–orbit coupling, and then at the isotropic Eliashberg equations, with an assumed μ* of 0.13, the conventional value (arXiv:cond-mat/9604124), which we take at the phonons' root mean square energy", "program": "dft"}, "notes": ["The DFT code relaxed the crystal again in r²SCAN, where its volume is the same. Linear response gave its harmonic phonons and their coupling to the electrons, on a mesh that stands for a supercell 11 Å wide. The electrons' smearing of 0.4 eV, with which the phonons were calculated, can hide a weak charge-density wave. For the sums over the Fermi surface, the phonons and their coupling were interpolated onto a much denser mesh."], "caution": "Some of these results are doubtful; see the notes after them.", "values": {"electron_phonon_coupling_lambda": null, "superconducting_temperature_K": null}, "structure": {"cell": {"a": 6.557}, "sites": [["V", "12d", 0.125, 0.2071, 0.4571], ["Ga", "8c", 0.0691, 0.0691, 0.0691], ["N", "4a", 0.375, 0.375, 0.375]], "relaxed_in": "r²SCAN", "starting_structure": "a calculated one from the Materials Project"}, "ground_state": {"method": "r²SCAN", "program": "dft", "energy_above_hull_meV_per_atom": 5, "magnetic_order": "none"}, "notes_on_the_results": {"notes": ["No value is given. It is a semimetal or a poor metal, with a plasma energy of 1.2 eV in r²SCAN, whose few carriers depend too much on the functional and the mesh.", "The run's numbers follow all the same. They may be far off.", "Coupling: λ = 0.23, with 0.28 states per eV per atom at r²SCAN's Fermi level. The density of states is averaged over much less than 0.1 eV, and a mean over that range differs from it. The phonons that couple have a logarithmic mean of 24.9 meV and a root mean square of 29.3 meV, so λ⟨ω²⟩ = 199 meV². That product goes inversely as the mass of the atoms that move, so it weighs light atoms most, and compares the strength of scattering only between crystals of like masses. The highest phonon is 75.5 meV.", "Phonons under 24.5 meV give half of λ. By wavevector, the 37% of the zone that couples most strongly gives half. The three lowest of the 72 branches give 5%. By the atoms that move, V gives 0.13, Ga gives 0.08 and N gives 0.02.", "Transition: the isotropic Eliashberg equations give none down to 0.1 K with an assumed repulsion of μ* = 0.13, or even 0.10.", "The coupling makes the electrons 1 + λ = 1.23 times as heavy, and with that their heat capacity over the temperature is γ = 4.88 mJ/(mol K²) per formula unit. The bands alone give a plasma energy of E = 1.2 eV and a Fermi speed of v = 0.15 × 10⁶ m/s, in the mean over directions. With no isotropic transition, no gap, penetration depth or coherence length is given.", "With an eighth of the points on the mesh for the Fermi surface, λ comes out 2% higher. The density of states on the mesh for the Fermi surface is 24% below the converged one, so λ is probably about as much too low. The figure that is given for the states at the Fermi level is the converged one, and not the mesh's. The phonons' own mesh wasn't refined. At q = (0.5, 0, 0) and q = (0.5, 0.5, 0.5) in the reciprocal axes of the cell that is given, where a distortion would double the primitive cell, the phonons are merely interpolated, so an instability there could be missed."], "on_the_method": {"known_error": "In our tests on 39 superconductors it gave 0.3 to 5.5 times the measured transition temperature, and typically 1.3 times, on 20 its λ was typically 1.5 times the value inferred from experiment, and a few metals that hardly superconduct, or don't, got transitions of up to 12 K. Those runs had passed the checks that this one failed."}}, "run_times": {"this_property": ["r²SCAN single point (24 atoms, 32 k-points): 9 s on 4 vCPUs (AMD EPYC).", "r²SCAN single point (24 atoms, 500 k-points): 14 s on 16 vCPUs (AMD EPYC).", "r²SCAN relaxation (24 atoms, 128 k-points, 2 steps): 9 s on 16 vCPUs (AMD EPYC).", "r²SCAN DFPT electron–phonon coupling with its ground state, Boltzmann resistivity and Eliashberg equations (24 atoms, 108 k-points, 4-point q-mesh, 2,048-point fine k- and q-mesh): 25 min on 60 vCPUs (AMD EPYC).", "Together these used 25 vCPU-hours."]}}